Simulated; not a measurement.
{"material": "A free film of antipolar orthorhombic (Pbca) HfO2 with (201) faces, 12 layers of cations thick, at its crystal's own lattice, bare", "series": ["A free film of antipolar orthorhombic (Pbca) HfO2 with (201) faces, at its crystal's own lattice, bare. What changes is the thickness.", "A free film of HfO2 with faces that come from the fluorite cube's {110}, 12 layers of cations thick, at its crystal's own lattice, bare. What changes is the phase and its face.", "A free film of a compound in the phase antipolar orthorhombic (Pbca) with (201) faces, 12 layers of cations thick, at its crystal's own lattice, bare. What changes is the compound."], "method": "Plane-wave PAW DFT in VASP 6.6.1, with static nuclei and a 600 eV cutoff, on a neutral periodic film of Hf48O96 with 14 Å of vacuum and a dipole correction. It was cut from the crystal's r²SCAN+rVV10 structure (indexed on a cell of 9.976, 5.215 and 5.042 Å at 90.0°, 90.0° and 90.0°), with a face of 5.215 × 14.184 Å at 90.0°. Energies are on a 2×1 k-mesh that is shifted off Γ. Levels are on a 2×2 one with Γ, which can miss a band's edge, and so are HSE06's energies, as differences from r²SCAN+rVV10's. One-shot HSE06 is HSE06's energy and levels on r²SCAN+rVV10's orbitals, without self-consistency. There is no vibrational energy, substrate or electrode. The learned potential PET-MAD, with an electrostatic term of ours, relaxed 2855 arrangements of a face on 5 cuts of the crystal, with the inside held, and then 102 whole films. It also relaxed 8 starts made from the forms that like films take at another thickness or strain, in a smaller cell or in a like compound. With steps from PET-MAD, r²SCAN+rVV10 relaxed 3 structures, and this is the lowest that keeps the phase. The others ended +0.33 and +0.67 eV from it. No larger cell was searched, and no other phase unless this film or a like one fell into it. Every atom was free, with no symmetry. The other functionals' values are single points on that structure and on its crystal's. By our own marks, a film keeps its phase if at most a twentieth of its middle layers' bonds break, as few are new, and as vectors they lie within 0.35 Å of the crystal's on average. A bond that moves by over 1.2 Å counts as broken.", "known_errors": ["r²SCAN+rVV10's bare surface energies, as means over Wulff shapes, against 17 measured on oxides, nearly all by calorimetry on powders: 28% off on average (our mark is 25%), and 7 are too large in size; the changes between them are 79% off (mark 50%), and 37 of 49 go the right way. This missed our marks. The measurements disagree too: monoclinic ZrO2 has 3.45 J/m² by its heat of solution (Radha et al., 2009), and 1.93 by that of adsorbing water (Drazin and Castro, 2015).", "r²SCAN+rVV10's shifts of the outer atoms, against 18 from diffraction on TiO2, Al2O3, MgO and ZnO: 64% off on average (our mark is 40%), and 12 are too large in size; 16 of 18 have the right sign. This missed our marks.", "The crystals' ionisation energies in HSE06, one-shot or self-consistent, against 9 from photoemission on oxides and GaN: 7% off on average (our mark is 10%), and 3 are too large in size; the changes between them are 71% off (mark 50%), and 24 of 27 go the right way. This missed our marks.", "A search with twice the effort, from another seed, found a lower form, by over 0.02 J/m², in 0 of 40 bare films that keep their phase. The largest gain was 0.00 J/m², or 0% of their mean surface energy.", "The records give the forms so found, but a film with no such start may have missed as much.", "In PBEsol, Quantum ESPRESSO's energies for each area differ from VASP's by 1.1% on average, in 82 of our bare films.", "On average over the 348 of our bare HfO2 films that had both, one-shot HSE06 differs from self-consistent HSE06 by 0.3% in the energy for each area, +0.05 eV (+0.6%) in the ionisation energy and +0.13 eV (+2.5%) in the gap.", "Another code, our DFT code, with its own PAW files, puts the polar, antipolar and tetragonal crystals' r²SCAN+rVV10 energies over the monoclinic's within 2.1 meV per cation of VASP's, and within 3.5%."], "thickness_at_the_crystal's_density_nm": 2.13, "r²SCAN+rVV10_phase": "Of the 162 bonds that its middle has as cut, it has broken 0, and it has made 0 new. As vectors they lie 0.03 Å from the crystal's. The coordination there is 6.9. So it keeps its phase.", "energies": {"about": "The film's energy over that of its crystal, for the area of its two faces, so it's their mean.", "surface_energy_J_per_m2": {"r²SCAN+rVV10": 1.987, "r²SCAN": 1.727, "PBEsol": 1.606, "LDA": 1.851, "one-shot HSE06": 1.588, "spread_as_percent_of_the_main_value": 20}, "the_compound's_usual_phase": "monoclinic (P2₁/c)", "the_film's_energy_over_that_phase's_crystal_meV_per_cation": {"r²SCAN+rVV10": 406.2, "r²SCAN": 376.4, "PBEsol": 351.2, "LDA": 385.1, "one-shot HSE06": 362.4}, "its_own_crystal's_part_of_that_meV_per_cation": {"r²SCAN+rVV10": 24.0, "r²SCAN": 44.1, "PBEsol": 42.3, "LDA": 28.9, "one-shot HSE06": 56.9}}, "r²SCAN+rVV10_stress": {"about": "The film's stress beyond its crystal's, as the mean of its two faces. It's positive where a face would shrink, and x is along the cell's first axis.", "surface_stress_N_per_m": {"xx": -1.1, "yy": 7.75, "xy": 0.0}}, "levels_eV": {"the_top's_vacuum_over_the_bottom's": {"r²SCAN+rVV10": 0.0, "r²SCAN": 0.0, "PBEsol": 0.0, "LDA": 0.0}, "about_the_edges": "Against the vacuum beside each face. The film's own edges are its last filled and first empty levels, wherever in the film they lie. The crystal's edges are those of the bulk, placed by the mean potential at the middle layers' cations, so they leave out surface states and confinement.", "the_film's_own_edges": {"r²SCAN+rVV10": {"top": {"ionisation_energy": 6.16, "electron_affinity": 1.88}, "bottom": {"ionisation_energy": 6.16, "electron_affinity": 1.88}, "gap": 4.28}, "one-shot HSE06": {"top": {"ionisation_energy": 6.89, "electron_affinity": 1.55}, "bottom": {"ionisation_energy": 6.89, "electron_affinity": 1.55}, "gap": 5.33}}, "the_crystal's_edges": {"r²SCAN+rVV10": {"top": {"ionisation_energy": 6.43, "electron_affinity": 1.53}, "bottom": {"ionisation_energy": 6.43, "electron_affinity": 1.53}, "gap": 4.9}, "one-shot HSE06": {"top": {"ionisation_energy": 7.19, "electron_affinity": 1.04}, "bottom": {"ionisation_energy": 7.18, "electron_affinity": 1.04}, "gap": 6.15}}}, "r²SCAN+rVV10_structure": {"about": "Coordinations are Hoppe's effective ones, with their weighted bond lengths. An anion's charge is Bader's, with its hydrogens'. A face's anions are those down to 1.2 Å under its outer layer of cations.", "space_group_within_0.05_A": "P2_1", "its_cut_leaves_two_like_faces": true, "the_crystal": {"coordination": 6.9, "bond_A": 2.132, "bader_charge_e": 2.66, "anions": ["8 O on 3 cations at 2.10 Å, -1.33 e", "8 O on 4 cations at 2.17 Å, -1.34 e"]}, "layers_of_cations_from_the_top": {"coordination": [4.9, 6.6, 6.8, 6.8, 6.9, 6.9, 6.9, 6.9, 6.8, 6.8, 6.6, 4.9], "bond_A": [2.05, 2.134, 2.148, 2.133, 2.132, 2.133, 2.133, 2.132, 2.133, 2.148, 2.134, 2.05], "bader_charge_e": [2.58, 2.65, 2.66, 2.66, 2.66, 2.66, 2.66, 2.66, 2.66, 2.66, 2.65, 2.58]}, "spacings_between_them_A": [1.673, 1.767, 1.787, 1.763, 1.771, 1.775, 1.771, 1.763, 1.787, 1.767, 1.673], "their_changes_from_the_crystal's_percent": [-5.6, -0.3, 0.8, -0.6, -0.1, 0.1, -0.1, -0.6, 0.8, -0.3, -5.6], "each_face's_anions_and_any_foreign_ones_inside": {"top": ["2 O on 2 cations at 2.05 Å, -1.32 e", "6 O on 3 cations at 2.12 Å, -1.31 e"], "bottom": ["2 O on 2 cations at 2.05 Å, -1.32 e", "6 O on 3 cations at 2.12 Å, -1.31 e"]}, "cell_A": [[5.215, 0.0, 0.0], [0.0, 14.184, 0.0], [0.0, 0.0, 35.0]], "fractional_positions": {"O": "0.9946 0.2896 0.8000; 0.9815 0.7877 0.7983; 0.2497 0.0228 0.7885; 0.2425 0.5239 0.7855; 0.7677 0.0437 0.7779; 0.7713 0.5423 0.7769; 0.4028 0.1798 0.7588; 0.3789 0.6724 0.7503; 0.2720 0.8860 0.7378; 0.2848 0.3871 0.7355; 0.9012 0.2201 0.7313; 0.8655 0.6991 0.7300; 0.7646 0.9057 0.7290; 0.7578 0.4035 0.7288; 0.1062 0.0577 0.7172; 0.1301 0.5358 0.7017; 0.5919 0.1220 0.6941; 0.6279 0.5721 0.6840; 0.2580 0.7612 0.6817; 0.2404 0.2643 0.6805; 0.4055 0.9516 0.6721; 0.7479 0.7878 0.6712; 0.7559 0.2912 0.6693; 0.8917 0.0065 0.6516; 0.3734 0.4110 0.6478; 0.8819 0.4544 0.6322; 0.2601 0.1357 0.6316; 0.2408 0.6347 0.6312; 0.7592 0.6584 0.6224; 0.1222 0.8442 0.6221; 0.7442 0.1589 0.6216; 0.6206 0.8848 0.6031; 0.1250 0.2845 0.5967; 0.2414 0.0104 0.5812; 0.6264 0.3265 0.5806; 0.2639 0.5096 0.5803; 0.7398 0.5334 0.5715; 0.7610 0.0327 0.5714; 0.3765 0.7184 0.5711; 0.8770 0.7588 0.5548; 0.3780 0.1584 0.5471; 0.2633 0.8844 0.5303; 0.8769 0.1980 0.5303; 0.2403 0.3836 0.5297; 0.7642 0.4079 0.5206; 0.1253 0.5926 0.5204; 0.7416 0.9066 0.5203; 0.6268 0.6330 0.5039; 0.1268 0.0317 0.4962; 0.2416 0.7581 0.4797; 0.6253 0.0721 0.4797; 0.2641 0.2568 0.4794; 0.7403 0.2811 0.4704; 0.7633 0.7804 0.4697; 0.3770 0.4667 0.4697; 0.8780 0.5063 0.4530; 0.3771 0.9060 0.4453; 0.8766 0.9464 0.4289; 0.2609 0.6320 0.4287; 0.2398 0.1313 0.4285; 0.7638 0.1551 0.4197; 0.1264 0.3382 0.4194; 0.7414 0.6543 0.4188; 0.6250 0.3802 0.4034; 0.1205 0.7799 0.3969; 0.2441 0.5058 0.3784; 0.6221 0.8206 0.3780; 0.2592 0.0063 0.3776; 0.7408 0.0300 0.3688; 0.7601 0.5290 0.3685; 0.3819 0.2103 0.3678; 0.8734 0.2537 0.3522; 0.3916 0.6582 0.3485; 0.2559 0.3735 0.3308; 0.2479 0.8769 0.3288; 0.9056 0.7132 0.3280; 0.7404 0.4004 0.3195; 0.7580 0.9035 0.3183; 0.1278 0.0926 0.3160; 0.0919 0.5427 0.3059; 0.6300 0.1289 0.2983; 0.6063 0.6071 0.2829; 0.2578 0.2612 0.2713; 0.2645 0.7590 0.2710; 0.3656 0.9656 0.2700; 0.4012 0.4446 0.2687; 0.7849 0.2776 0.2646; 0.7720 0.7787 0.2622; 0.8789 0.9923 0.2497; 0.9027 0.4849 0.2412; 0.2714 0.1223 0.2231; 0.2678 0.6210 0.2221; 0.7425 0.1408 0.2146; 0.7497 0.6419 0.2115; 0.4814 0.8770 0.2017; 0.4943 0.3751 0.2000", "Hf": "0.0348 0.6559 0.7764; 0.9984 0.9223 0.7763; 0.0403 0.1554 0.7758; 0.0031 0.4146 0.7743; 0.4848 0.5245 0.7357; 0.4769 0.0290 0.7351; 0.5368 0.7831 0.7207; 0.5396 0.2705 0.7200; 0.0487 0.9005 0.6797; 0.0407 0.3974 0.6793; 0.9643 0.1492 0.6761; 0.9654 0.6509 0.6745; 0.4658 0.2672 0.6277; 0.4639 0.7697 0.6267; 0.5361 0.0260 0.6259; 0.5347 0.5286 0.6251; 0.0351 0.1420 0.5789; 0.0351 0.6401 0.5770; 0.9685 0.4031 0.5742; 0.9664 0.9010 0.5739; 0.4675 0.0169 0.5285; 0.4670 0.5145 0.5264; 0.5372 0.2764 0.5240; 0.5381 0.7744 0.5227; 0.0382 0.8903 0.4773; 0.0372 0.3884 0.4760; 0.9670 0.1502 0.4736; 0.9674 0.6479 0.4716; 0.4664 0.7637 0.4262; 0.4684 0.2616 0.4259; 0.5351 0.0246 0.4230; 0.5350 0.5227 0.4211; 0.0347 0.1361 0.3749; 0.0361 0.6388 0.3741; 0.9638 0.8949 0.3733; 0.9657 0.3975 0.3724; 0.4654 0.0138 0.3256; 0.4642 0.5156 0.3239; 0.5407 0.2673 0.3207; 0.5488 0.7642 0.3203; 0.0395 0.3942 0.2800; 0.0368 0.8816 0.2793; 0.9769 0.6357 0.2649; 0.9848 0.1402 0.2643; 0.5032 0.2500 0.2257; 0.5403 0.5092 0.2242; 0.4984 0.7424 0.2237; 0.5348 0.0087 0.2236"}}, "run_times": ["a crystal's r²SCAN+rVV10 relaxation in VASP, with steps from PET-MAD, 2 runs (12 to 24 atoms): 473 to 482 s each on 16 vCPUs (AMD EPYC).", "a search of the faces with the learned potential PET-MAD, 6 runs (144 atoms): 206 to 1,510 s each on 16 vCPUs (AMD EPYC, Intel Xeon).", "a film's r²SCAN+rVV10 relaxation in VASP, with steps from PET-MAD, 3 runs (144 atoms): 2,824 to 4,205 s each on 32 vCPUs (AMD EPYC).", "relaxations with the learned potential PET-MAD, 3 runs (144 atoms): 73 to 279 s each on 8 vCPUs (AMD EPYC, Intel Xeon).", "a film's single points in VASP, in r²SCAN+rVV10, r²SCAN, PBEsol and the LDA, with Bader's charges by critic2 (144 atoms): 5,222 s on 32 vCPUs (AMD EPYC).", "a film's one-shot HSE06 single point in VASP, after one in r²SCAN+rVV10 (144 atoms): 8,379 s on 32 vCPUs (AMD EPYC).", "a crystal's single points in VASP, in r²SCAN+rVV10, r²SCAN, PBEsol and the LDA, with Bader's charges by critic2, 3 runs (12 to 24 atoms): 176 to 378 s each on 16 vCPUs (AMD EPYC).", "a crystal's one-shot HSE06 single point in VASP, after one in r²SCAN+rVV10, 2 runs (24 atoms): 238 to 695 s each on 16 vCPUs (AMD EPYC).", "a crystal's one-shot HSE06 single point in VASP, after one in r²SCAN+rVV10 (12 atoms): 135 s on 8 vCPUs (AMD EPYC)."]}